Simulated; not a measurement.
{"material": "Pd(111) on NiSi(111) (MnP structure)", "family": "metal films on ceramics with which they would react", "design": {"metal": "Pd(111)", "substrate": "NiSi(111)"}, "interface": "Pd(111) on NiSi(111) (MnP structure)", "metal_structure": "fcc", "model": "A clean film on a clean face, at 0 K. It is strained to a common cell with at least six of its atoms to a layer, and never to a smaller one or a multiple of that, even where the two lattices match, so it usually meets the face at many different sites. The work of adhesion is the work to part them, or twice the metal's surface energy if that is less. The contact angle follows from it by the Young–Dupré equation.", "method": "r²SCAN+rVV10 with PAW at 450 eV, in the DFT code. The learned potential PET-MAD searched for the face's reconstruction and the film's placing, and DFT relaxed the lowest that it found, with the ceramic's lower half held and the film's outer layers rigid. There is no dipole correction. Each material's crystal and surface energy, and an insulator's band edges, were calculated once beforehand, and aren't among this design's timed runs.", "check_against_measurements": {"summary": "This method failed its check. On 45 pairs that would react, changes in the work of adhesion were 1.3 J/m² from those of liquid drops, mostly read at second hand, where 0.45 was allowed and predicting none gives 0.94. Under half of the large changes had the right sign. The drops' works were divided by 0.78, for temperature. A real drop lies on the products of its reaction, while this film lies on the unreacted crystal. The angle was not scored, and the height and any barrier are unchecked.", "properties": {}}, "known_limit": "The work to part is the strained film's, while the metal's surface energy is the unstrained one. The contact angle, the cap on the work of adhesion and any interface energy therefore mix the two, and may be biased where the strain changes the film's area by over 5%, as it does in this cell. The size of that bias wasn't calculated.", "work_of_adhesion_J_per_m2": 3.78, "work_to_part_J_per_m2": 4.04, "work_to_part_before_sides_relax_J_per_m2": 4.5, "work_to_part_by_PET_MAD_J_per_m2": 3.52, "given_back_as_sides_relax_J_per_m2": {"film": 0.28, "ceramic": 0.18}, "contact_angle_degrees": 0, "metal_surface_energy_J_per_m2": 1.89, "ceramic_surface_energy_mean_of_both_faces_J_per_m2": 2.08, "first_layer_above_highest_ceramic_atom_angstrom": 1.66, "first_layer_to_nearest_ceramic_atom": {"Pd–Ni": {"least_angstrom": 2.33, "mean_angstrom": 2.64, "film_atoms": 11, "film_atoms_near_the_least": 7, "near_means_within_angstrom": 0.35}, "Pd–Si": {"least_angstrom": 2.24, "mean_angstrom": 2.44, "film_atoms": 11, "film_atoms_near_the_least": 10, "near_means_within_angstrom": 0.35}}, "in_the_top_angstrom_of_a_cell_of_the_bare_face": "3 Ni and 4 Si", "area_angstrom2": 75.8, "film_principal_strains": [0.0366, 0.0135], "angle_as_laid_between_film_shortest_in_plane_bond_and_face_shortest_repeat_degrees": 23.9, "k_mesh": [4, 3, 1], "crystals": ["NiSi is indexed in Pnma, with a = 5.106 Å, b = 3.337 Å, c = 5.549 Å, as DFT relaxed it. It started from the Crystallography Open Database's entry 2300558, which PET-MAD relaxed first."], "structure_relaxed_by_PET_MAD": {"cell_angstrom": [[4.275, 6.212, 0.0], [-7.925, 6.212, 0.0], [0.0, 0.0, 28.242]], "elements": ["Ni", "Ni", "Si", "Si", "Ni", "Ni", "Si", "Si", "Si", "Si", "Ni", "Ni", "Si", "Si", "Ni", "Ni", "Ni", "Ni", "Si", "Si", "Ni", "Ni", "Si", "Si", "Si", "Si", "Ni", "Ni", "Si", "Si", "Ni", "Ni", "Ni", "Ni", "Si", "Si", "Ni", "Ni", "Si", "Si", "Si", "Si", "Ni", "Ni", "Si", "Si", "Ni", "Ni", "Ni", "Ni", "Si", "Si", "Ni", "Ni", "Si", "Si", "Si", "Si", "Ni", "Ni", "Si", "Si", "Ni", "Ni", "Pd", "Pd", "Pd", "Pd", "Pd", "Pd", "Pd", "Pd", "Pd", "Pd", "Pd", "Pd", "Pd", "Pd", "Pd", "Pd", "Pd", "Pd", "Pd", "Pd", "Pd", "Pd", "Pd", "Pd", "Pd", "Pd", "Pd", "Pd", "Pd", "Pd", "Pd", "Pd", "Pd", "Pd", "Pd", "Pd", "Pd", "Pd", "Pd", "Pd", "Pd", "Pd", "Pd", "Pd"], "positions_angstrom": [[-5.387, 9.646, 5.5], [-3.562, 3.434, 5.5], [0.375, 2.966, 5.784], [-1.45, 9.179, 5.784], [-1.313, 4.543, 6.157], [-3.138, 10.755, 6.157], [0.251, 6.2, 6.136], [-5.849, 6.2, 6.136], [2.616, 5.547, 6.048], [-3.484, 5.547, 6.048], [-0.099, 0.843, 6.418], [-1.924, 7.055, 6.418], [-3.733, 8.477, 6.472], [-1.908, 2.265, 6.472], [-5.943, 8.16, 7.347], [0.157, 8.16, 7.347], [1.037, 4.431, 7.529], [-5.063, 4.431, 7.529], [-3.025, 10.318, 8.31], [-1.2, 4.106, 8.31], [3.174, 5.622, 8.47], [-2.926, 5.622, 8.47], [0.301, 1.17, 8.656], [-1.525, 7.382, 8.656], [-5.173, 6.4, 8.691], [0.927, 6.4, 8.691], [-3.765, 8.162, 8.837], [-1.939, 1.95, 8.837], [-5.483, 9.692, 9.061], [-3.658, 3.48, 9.061], [0.202, 3.158, 9.784], [-1.623, 9.371, 9.784], [-0.794, 5.644, 10.076], [-6.881, 5.624, 10.064], [3.096, 5.302, 10.798], [-2.999, 5.288, 10.828], [-4.733, 6.845, 10.99], [1.386, 6.855, 10.951], [-3.318, 8.607, 11.156], [-1.495, 2.437, 11.167], [0.95, 1.426, 11.138], [-0.84, 7.655, 11.159], [-5.56, 9.383, 11.359], [-3.717, 3.17, 11.394], [0.6, 4.661, 11.53], [-5.505, 4.648, 11.549], [-3.523, 10.493, 12.443], [-1.658, 4.292, 12.503], [-2.478, 6.857, 12.431], [-0.731, 0.687, 12.454], [-4.753, 6.511, 13.265], [1.3, 6.597, 13.236], [-6.494, 7.974, 13.338], [-0.457, 7.99, 13.434], [-5.084, 9.564, 14.022], [-3.274, 3.356, 13.998], [-2.648, 8.716, 13.841], [-0.666, 2.379, 14.087], [0.684, 4.232, 13.682], [-5.443, 4.295, 13.736], [-0.88, 5.853, 14.168], [-7.144, 5.875, 13.961], [2.864, 5.534, 14.285], [-3.095, 5.512, 14.268], [-2.076, 9.414, 16.019], [-2.355, 12.256, 16.131], [-4.858, 13.493, 16.028], [0.499, 8.311, 15.946], [-0.045, 13.908, 15.37], [-2.579, 15.104, 15.894], [-5.192, 16.296, 15.753], [0.067, 11.065, 16.237], [-4.576, 10.441, 16.244], [-2.828, 17.971, 15.969], [2.472, 12.918, 16.132], [-1.095, 8.105, 18.306], [-1.46, 10.909, 18.358], [-3.986, 12.086, 18.326], [-6.511, 13.183, 18.267], [0.84, 12.62, 18.287], [-1.66, 13.791, 18.242], [-4.215, 14.911, 18.243], [1.184, 9.768, 18.278], [0.62, 15.365, 18.314], [-1.992, 16.567, 18.298], [-4.513, 17.678, 18.244], [-0.199, 6.761, 20.496], [-0.474, 9.585, 20.496], [-3.024, 10.714, 20.496], [-5.574, 11.844, 20.496], [1.801, 11.279, 20.496], [-0.749, 12.408, 20.496], [-3.299, 13.538, 20.496], [-5.849, 14.667, 20.496], [1.526, 14.103, 20.496], [-1.024, 15.232, 20.496], [-3.574, 16.362, 20.496], [-2.083, 9.396, 22.742], [-2.358, 12.22, 22.742], [-4.908, 13.35, 22.742], [0.467, 8.267, 22.742], [-0.083, 13.914, 22.742], [-2.633, 15.044, 22.742], [-5.183, 16.173, 22.742], [0.192, 11.091, 22.742], [-4.633, 10.526, 22.742], [-2.908, 17.868, 22.742], [2.467, 12.785, 22.742]]}, "structure_relaxed_by_DFT": {"cell_angstrom": [[4.275, 6.212, 0.0], [-7.925, 6.212, 0.0], [0.0, 0.0, 28.242]], "elements": ["Ni", "Ni", "Si", "Si", "Ni", "Ni", "Si", "Si", "Si", "Si", "Ni", "Ni", "Si", "Si", "Ni", "Ni", "Ni", "Ni", "Si", "Si", "Ni", "Ni", "Si", "Si", "Si", "Si", "Ni", "Ni", "Si", "Si", "Ni", "Ni", "Ni", "Ni", "Si", "Si", "Ni", "Ni", "Si", "Si", "Si", "Si", "Ni", "Ni", "Si", "Si", "Ni", "Ni", "Ni", "Ni", "Si", "Si", "Ni", "Ni", "Si", "Si", "Si", "Si", "Ni", "Ni", "Si", "Si", "Ni", "Ni", "Pd", "Pd", "Pd", "Pd", "Pd", "Pd", "Pd", "Pd", "Pd", "Pd", "Pd", "Pd", "Pd", "Pd", "Pd", "Pd", "Pd", "Pd", "Pd", "Pd", "Pd", "Pd", "Pd", "Pd", "Pd", "Pd", "Pd", "Pd", "Pd", "Pd", "Pd", "Pd", "Pd", "Pd", "Pd", "Pd", "Pd", "Pd", "Pd", "Pd", "Pd", "Pd", "Pd", "Pd"], "positions_angstrom": [[-5.387, 9.646, 5.5], [-3.562, 3.434, 5.5], [0.375, 2.966, 5.784], [-1.45, 9.179, 5.784], [-1.313, 4.543, 6.157], [-3.138, 10.755, 6.157], [0.251, 6.2, 6.136], [-5.849, 6.2, 6.136], [2.616, 5.547, 6.048], [-3.484, 5.547, 6.048], [-0.099, 0.843, 6.418], [-1.924, 7.055, 6.418], [-3.733, 8.477, 6.472], [-1.908, 2.265, 6.472], [-5.943, 8.16, 7.347], [0.157, 8.16, 7.347], [1.037, 4.431, 7.529], [-5.063, 4.431, 7.529], [-3.025, 10.318, 8.31], [-1.2, 4.106, 8.31], [3.174, 5.622, 8.47], [-2.926, 5.622, 8.47], [0.301, 1.17, 8.656], [-1.525, 7.382, 8.656], [-5.173, 6.4, 8.691], [0.927, 6.4, 8.691], [-3.765, 8.162, 8.837], [-1.939, 1.95, 8.837], [-5.483, 9.692, 9.061], [-3.658, 3.48, 9.061], [0.202, 3.158, 9.784], [-1.623, 9.371, 9.784], [-0.781, 5.633, 10.061], [-6.871, 5.613, 10.057], [3.101, 5.284, 10.788], [-2.99, 5.274, 10.816], [-4.724, 6.831, 10.98], [1.391, 6.839, 10.95], [-3.311, 8.595, 11.161], [-1.481, 2.412, 11.177], [0.954, 1.414, 11.129], [-0.84, 7.64, 11.152], [-5.557, 9.377, 11.35], [-3.71, 3.156, 11.371], [0.6, 4.657, 11.519], [-5.496, 4.633, 11.538], [-3.517, 10.478, 12.432], [-1.66, 4.264, 12.485], [-2.491, 6.84, 12.42], [-0.73, 0.658, 12.431], [-4.76, 6.477, 13.242], [1.289, 6.549, 13.239], [-6.491, 7.964, 13.312], [-0.453, 7.983, 13.404], [-5.1, 9.556, 13.986], [-3.268, 3.346, 13.949], [-2.638, 8.699, 13.821], [-0.68, 2.402, 14.019], [0.684, 4.226, 13.658], [-5.44, 4.273, 13.719], [-0.893, 5.848, 14.123], [-7.119, 5.876, 13.923], [2.884, 5.52, 14.266], [-3.106, 5.493, 14.269], [-2.102, 9.422, 15.991], [-2.365, 12.249, 16.105], [-4.846, 13.527, 15.964], [0.492, 8.336, 15.906], [-0.037, 13.889, 15.322], [-2.577, 15.1, 15.837], [-5.195, 16.32, 15.724], [0.055, 11.046, 16.212], [-4.591, 10.419, 16.204], [-2.813, 18.001, 15.913], [2.491, 12.924, 16.087], [-1.098, 8.117, 18.257], [-1.472, 10.918, 18.312], [-3.997, 12.094, 18.267], [-6.511, 13.188, 18.21], [0.83, 12.633, 18.225], [-1.668, 13.805, 18.182], [-4.22, 14.921, 18.185], [1.186, 9.77, 18.235], [0.615, 15.373, 18.273], [-2.006, 16.574, 18.239], [-4.514, 17.691, 18.194], [-0.208, 6.761, 20.432], [-0.483, 9.584, 20.432], [-3.033, 10.714, 20.432], [-5.583, 11.843, 20.432], [1.792, 11.279, 20.432], [-0.758, 12.408, 20.432], [-3.308, 13.538, 20.432], [-5.858, 14.667, 20.432], [1.517, 14.102, 20.432], [-1.033, 15.232, 20.432], [-3.583, 16.361, 20.432], [-2.092, 9.396, 22.678], [-2.367, 12.22, 22.678], [-4.917, 13.349, 22.678], [0.458, 8.267, 22.678], [-0.092, 13.914, 22.678], [-2.642, 15.044, 22.678], [-5.192, 16.173, 22.678], [0.183, 11.09, 22.678], [-4.642, 10.526, 22.678], [-2.917, 17.867, 22.678], [2.458, 12.785, 22.678]]}, "work_of_adhesion_is_capped": "The calculated work to part is larger than the metal's own work of cohesion, so the work of adhesion is the latter. The work to part is the interface's, and a margin of under about 0.1 J/m² doesn't settle which would break first.", "notes_on_the_results": {"warnings": ["By PET-MAD's energies of known phases, these two would react, by 0.31 eV an atom. This is their contact before any new phase has grown."]}, "run_times": ["search of a film's placings with PET-MAD (108 atoms): 49 s on 16 vCPUs (AMD EPYC).", "r²SCAN+rVV10 relaxation of a slab, 5 runs (44 to 108 atoms): 56 to 618 s each on 16 vCPUs (Intel Xeon)."]}